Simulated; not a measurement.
{"formula": "La2CuGa3Al4", "space_group": "P-4m2", "property": "optical response and colour of a metal", "method": {"name": "r²SCAN", "program": "dft", "known_error": "In our tests on 21 metals, its reflectance near 633 nm missed the measured one by 4 percentage points in the median, but by 19 to 28 in copper, TiN and AuAl₂, and in an earlier test by 38 in VN."}, "notes": ["The spectrum is that of independent particles, without local fields or spin–orbit coupling. The free electrons' damping isn't calculated, but taken as 0.1 eV. The transitions between bands are smeared by 0.1 eV, and their lifetimes, which would smooth peaks and dips, are left out.", "A reflectance is a flat surface's at normal incidence, and the colour is that of its mirror reflection in daylight. They and ε are means over polarisations. The film is free-standing and has that mean ε, and the sunlight is AM1.5G. The sphere is far smaller than the wavelength, and a value for a range is a mean over photon energy. The dip is the lowest clear local minimum from 390 to 750 nm, and its place is only rough.", "r²SCAN misplaces the f levels of La, so the transitions from or to them are unreliable.", "The lowest plasmon is taken as the first energy at which ε₁ rises through zero with an ε₂ under 2, or under 5 if that zero is sharp. The strongest peak of energy loss can lie far higher. Over 8 eV ε₁ often grazes zero, so the plasmon can be many eV wide, and another zero could have counted. Its energy hasn't been tested against measurement."], "structure": {"cell": {"a": 4.318, "c": 10.651}, "sites": [["La", "2g", 0, 0.5, 0.2437], ["Cu", "1a", 0, 0, 0], ["Ga", "1b", 0.5, 0.5, 0], ["Ga", "2g", 0, 0.5, 0.6396], ["Al", "1c", 0.5, 0.5, 0.5], ["Al", "1d", 0, 0, 0.5], ["Al", "2g", 0, 0.5, 0.8776]], "relaxed_in": "r²SCAN", "starting_structure": "a calculated one from the Alexandria database"}, "values": {"unscreened_plasma_energy_of_free_electrons_eV": 2.88, "least_unscreened_plasma_energy_over_polarisations_eV": 2.01, "polarisation_of_plasmon_and_onset": "across c", "lowest_plasmon_eV": 13.68, "interband_onset_eV": null, "reflectance_percent": {"450 nm": 57, "550 nm": 58, "633 nm": 60, "650 nm": 60}, "permittivity_at_633_nm": {"ε1": -2.0, "ε2": 28}, "dip_in_reflectance": {"wavelength_nm": 460, "reflectance_percent": 56}, "interband_ε2": {"0.5 eV": 75, "0.75 eV": 51, "1 eV": 47, "1.25 eV": 38, "1.5 eV": 31, "2 eV": 27, "3 eV": 21, "5 eV": 8.0}, "plasmonic_quality_−ε1/ε2_at_633_nm": 0.07, "colour_CIELAB": {"L*": 81, "a*": 1, "b*": 1, "C*": 2}, "sunlight_absorbed_by_an_opaque_piece_percent": 39, "daylight_through_a_10_nm_film_percent": 18, "width_of_hyperbolic_range_eV": 0.0, "absorption_of_a_small_sphere_in_water_um2_per_um3": {"400 to 700 nm": 11, "700 to 1350 nm": 4.0}, "mean_interband_ε2_from_800_to_2500_nm": 46}, "ground_state": {"method": "r²SCAN", "program": "dft", "energy_above_hull_meV_per_atom": 36, "magnetic_order": "none"}, "notes_on_the_results": {"notes": ["The free electrons' plasma energy is 2.88 eV (3.2 across c and 2.0 along c). The plasmon is given for light polarised across c, where the crystal conducts best. That polarisation's ε₁ first rises through zero at 1.14 eV, but with an ε₂ of 39 that is too damped to count as a plasmon. The lowest zero that is sharp, or has little loss, is the plasmon at 13.68 eV.", "For light polarised across c, the ε₂ of the transitions between bands is already over 1 at 0.3 eV, the lowest energy that is looked at, so no onset is given. A clear window, in which it stays under 1 just above the plasmon, is looked for only where the plasmon lies under 5 eV.", "The absorption of a small sphere of it in water has no strong, clear peak between 0.5 and 5 eV, but rises to 64 μm² per μm³ by 5 eV. The sphere's plasmon needs ε₁ near −3.5 and a small ε₂.", "From 0.3 eV, the lowest energy that is looked at, to 1.14 eV, ε₁ is negative for one polarisation and positive for another, and that is the widest of several such stretches. But to count as hyperbolic it has to be larger in size than ε₂ in both, and no such range is 0.05 eV wide. Within that stretch it comes nearest at 0.30 eV, where ε is −41 + 146i across c and 35 + 61i along c."]}, "run_times": {"this_property": ["r²SCAN single point with independent-particle optics (10 atoms, 294 k-points, 147-point k-mesh for the optics, 129 bands, k·p interpolation between the k-points): 66 s on 4 vCPUs (AMD EPYC)."]}}